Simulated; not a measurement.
{"formula": "Tl6TeO6", "space_group": "R-3", "property": "phonon spectrum", "method": {"name": "harmonic phonons by finite displacements in r²SCAN", "program": "The DFT code for the forces and phonopy 4.13 for the interpolation, with our own scripts for the force constants and sums", "known_error": "In our tests of r²SCAN on insulators without moments, the highest optical frequency at Γ, without any longitudinal shift, was typically 1.3% from the measured one (91 crystals) and the entropy at 298 K 1.2% (62), with nine in ten within about 6 and 4%, but one soft polar mode was 30% too low."}, "notes": ["The force constants are from frozen waves at 4 distinct wavevectors, on a superlattice that is at least 12 Å across.", "The LO–TO splitting is from Born charges and ε∞ found by perturbation theory with r²SCAN.", "The sums over the modes are given whether or not the crystal survives to each temperature, and leave out anharmonicity and thermal expansion.", "An instability between the calculated wavevectors could be missed, as could a weak one to a uniform strain.", "The Debye temperature is that of a Debye spectrum with the same mean frequency, and can lie far from the usual one, which rests on the sound waves.", "The dispersion's lines are in the reciprocal axes of the conventional cell, and run from Γ up to the wave that doubles the primitive cell. A point with * is interpolated, which is least sure for the lowest branches, and can make a real mode imaginary. At ζ = 0 the longitudinal modes have their shift for that direction.", "Wavevectors q are in the reciprocal axes of the conventional cell. After ≡ comes the shortest equivalent one.", "The vibrations are calculated without spin–orbit coupling, which can shift them with such heavy atoms.", "The remaining notes are on the crystal's structure and ground state.", "The gap in r²SCAN is typically 20 to 30% too narrow, by our tests."], "caution": "The crystal's structure or ground state is in some doubt; see the notes after the results.", "structure": {"cell": {"a": 9.647, "c": 9.426}, "sites": [["Tl", "18f", 0.0507, 0.2364, 0.6707], ["Te", "3a", 0, 0, 0], ["O", "18f", 0.1657, 0.1654, 0.8809]], "relaxed_in": "r²SCAN", "starting_structure": "a calculated one from the Materials Project"}, "values": {"has_imaginary_modes": false, "highest_frequency_cm-1": 634, "optical_frequencies_at_gamma_cm-1": [30, 36, 36, 40, 49, 49, 49, 49, 57, 57, 60, 68, 87, 87, 91, 111, 111, 124, 155, 175, 175, 260, 291, 291, 352, 352, 375, 375, 381, 383, 496, 496, 535, 543, 543, 634], "frequencies_at_zone_boundary_cm-1": {"q = (0, 0, 3/2) ≡ (0, 1, 1/2)": [25, 25, 33, 36, 36, 39, 44, 46, 46, 47, 47, 55, 62, 62, 70, 70, 80, 89, 112, 119, 119, 137, 194, 194, 266, 274, 274, 364, 364, 365, 372, 372, 419, 485, 485, 550, 557, 557, 632], "q = (0, 1/2, 1)": [26, 27, 28, 31, 34, 40, 44, 45, 45, 54, 54, 57, 58, 66, 68, 76, 77, 84, 116, 125, 141, 146, 189, 195, 255, 278, 296, 349, 360, 378, 384, 390, 414, 481, 513, 540, 550, 561, 632], "q = (1/2, 0, 1/2)": [27, 27, 28, 31, 34, 37, 40, 43, 46, 46, 56, 59, 60, 63, 67, 76, 85, 88, 111, 117, 152, 158, 178, 195, 253, 289, 294, 349, 355, 365, 380, 400, 433, 499, 502, 536, 545, 567, 633]}, "dispersion_cm-1": {"(ζ, 0, 0)": {"ζ = 0": [0, 0, 0, 30, 36, 36, 40, 49, 49, 49, 53, 57, 58, 60, 68, 87, 87, 91, 111, 124, 155, 159, 175, 175, 260, 291, 293, 352, 375, 375, 381, 383, 414, 496, 496, 535, 543, 572, 634], "ζ = 3/4*": [18, 28, 31, 32, 37, 38, 40, 43, 48, 50, 51, 61, 63, 64, 68, 76, 78, 87, 120, 125, 138, 149, 187, 195, 259, 279, 287, 349, 358, 372, 383, 387, 426, 485, 503, 545, 552, 559, 632], "ζ = 3/2": [26, 27, 28, 31, 34, 40, 44, 45, 45, 54, 54, 57, 58, 66, 68, 76, 77, 84, 116, 125, 141, 146, 189, 195, 255, 278, 296, 349, 360, 378, 384, 390, 414, 481, 513, 540, 550, 561, 632]}, "(ζ, ζ, 0)": {"ζ = 0": [0, 0, 0, 30, 36, 36, 40, 49, 49, 49, 53, 57, 58, 60, 68, 87, 87, 91, 111, 124, 155, 159, 175, 175, 260, 291, 293, 352, 375, 375, 381, 383, 414, 496, 496, 535, 543, 572, 634], "ζ = 1/3*": [20, 25, 30, 33, 35, 37, 43, 46, 49, 51, 52, 54, 59, 63, 66, 79, 81, 85, 115, 126, 144, 148, 186, 194, 258, 280, 295, 348, 363, 376, 382, 390, 416, 484, 509, 540, 546, 564, 633], "ζ = 1/2": [26, 27, 28, 31, 34, 40, 44, 45, 45, 54, 54, 57, 58, 66, 68, 76, 77, 84, 116, 125, 141, 146, 189, 195, 255, 278, 296, 349, 360, 378, 384, 390, 414, 481, 513, 540, 550, 561, 632]}, "(0, 0, ζ)": {"ζ = 0": [0, 0, 0, 30, 36, 36, 47, 49, 49, 49, 49, 57, 57, 60, 69, 87, 87, 91, 111, 111, 155, 166, 175, 175, 267, 291, 291, 352, 352, 375, 375, 381, 452, 496, 496, 543, 543, 559, 634], "ζ = 3/4*": [22, 22, 29, 29, 32, 37, 43, 46, 46, 51, 51, 62, 62, 66, 69, 77, 77, 88, 128, 128, 139, 160, 187, 187, 262, 285, 285, 349, 349, 376, 386, 386, 440, 498, 498, 548, 548, 559, 633], "ζ = 3/2": [25, 25, 33, 36, 36, 39, 44, 46, 46, 47, 47, 55, 62, 62, 70, 70, 80, 89, 112, 119, 119, 137, 194, 194, 266, 274, 274, 364, 364, 365, 372, 372, 419, 485, 485, 550, 557, 557, 632]}}, "density_of_states": {"bin_width_cm-1": 40, "percent_of_modes": [16, 26, 8, 7, 5, 0, 3, 4, 4, 9, 3, 0, 5, 6, 2, 3]}, "mean_frequency_cm-1": 210, "mean_frequency_by_element_cm-1": {"Tl": 56, "Te": 231, "O": 361}, "debye_temperature_of_the_mean_frequency_K": 403, "widest_gap_cm-1": 60, "branch_groups": [{"branches": 18, "range_cm-1": [0, 91], "kinetic_energy_percent": {"Tl": 94}}, {"branches": 4, "range_cm-1": [111, 166], "kinetic_energy_percent": {"O": 46, "Te": 33, "Tl": 21}}, {"branches": 2, "range_cm-1": [175, 196], "kinetic_energy_percent": {"O": 93}}, {"branches": 1, "range_cm-1": [253, 267], "kinetic_energy_percent": {"O": 98}}, {"branches": 2, "range_cm-1": [274, 296], "kinetic_energy_percent": {"O": 96}}, {"branches": 6, "range_cm-1": [348, 452], "kinetic_energy_percent": {"O": 86, "Te": 13}}, {"branches": 2, "range_cm-1": [481, 513], "kinetic_energy_percent": {"O": 100}}, {"branches": 3, "range_cm-1": [535, 572], "kinetic_energy_percent": {"O": 89, "Te": 11}}, {"branches": 1, "range_cm-1": [632, 634], "kinetic_energy_percent": {"O": 100}}], "zero_point_energy_meV_per_atom": 39.1, "vibrational_free_energy_meV_per_atom": {"50 K": 37, "100 K": 30, "200 K": 4, "298 K": -31, "600 K": -179, "1000 K": -434}, "vibrational_entropy_J_per_K_mol_atoms": {"50 K": 9.5, "100 K": 18.3, "200 K": 30.2, "298 K": 38.5, "600 K": 54.7, "1000 K": 67.2}, "isochoric_heat_capacity_J_per_K_mol_atoms": {"50 K": 10.6, "100 K": 14.8, "200 K": 19.6, "298 K": 21.9, "600 K": 24.1, "1000 K": 24.6}, "isochoric_specific_heat_at_298_K_J_per_g_K": 0.196, "mean_on_site_force_constant_N_per_m": {"Tl": 52, "Te": 597, "O": 146}, "rms_displacement_along_one_axis_at_298_K_Å": {"Tl": 0.153, "Te": 0.103, "O": 0.135}, "rms_displacement_along_one_axis_at_0_K_Å": {"Tl": 0.043, "Te": 0.034, "O": 0.065}, "rms_displacement_by_axis_at_298_K_Å": {"Tl": {"c": 0.146, "perpendicular to c": 0.157}, "Te": {"c": 0.101, "perpendicular to c": 0.104}, "O": {"c": 0.131, "perpendicular to c": 0.137}}}, "ground_state": {"method": "r²SCAN", "program": "dft", "energy_above_hull_meV_per_atom": 0, "magnetic_order": "none"}, "notes_on_the_results": {"notes": ["The optical frequencies at Γ are without the shift of the longitudinal modes, which takes none above the highest.", "The zone's boundary is listed only where a wave doubles the cell. The softest mode there has 99% of its kinetic energy on Tl. Tl moves furthest.", "The remaining notes are on the crystal's structure and ground state.", "The crystal's relaxation moved far from the starting structure."]}, "run_times": {"this_property": ["r²SCAN single point (13 atoms, 128 k-points): 20 s on 4 vCPUs (Intel Xeon).", "r²SCAN single point, 63 runs: from 8 s (13 atoms, 128 k-points) to 34 s (26 atoms, 64 k-points) on 16 vCPUs, summing to 25 min.", "r²SCAN DFPT permittivity and Born charges with their ground state (13 atoms, 81 k-points, further k-points of its own for the field's response): 19 s on 16 vCPUs (AMD EPYC).", "phonopy, phonon spectrum and thermal properties from given force constants (13 atoms): 3 s on 4 vCPUs (AMD EPYC).", "phonopy, phonon density of states from given force constants (13 atoms): 2 s on 4 vCPUs (AMD EPYC).", "phonopy, phonon dispersion from given force constants (13 atoms): 1 s on 4 vCPUs (AMD EPYC).", "Together these used 6.8 vCPU-hours."]}}